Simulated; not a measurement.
{"formula": "V2O3F3", "space_group": "P1", "property": "altermagnetism and spin splitting", "method": {"name": "r²SCAN+U (U = 1 eV on V)", "program": "dft", "known_error": "Its classing of a given order agreed with a second analysis for all 137 antiferromagnets in our tests, so it is as sure as the calculated order and structure."}, "notes": ["The remaining notes are on the crystal's structure and ground state.", "r²SCAN+U can choose the wrong magnetic order, or give one to a crystal that really has none.", "A U can give moments to a compound with one d electron that really has none, as it does the metal SrVO₃, and VO₂, whose ions really pair."], "caution": "The crystal's structure or ground state is in some doubt; see the notes after the results.", "structure": {"cell": {"a": 5.165, "b": 5.154, "c": 12.987, "alpha": 88.94, "beta": 89.8, "gamma": 60.29}, "sites": [["V", "1a", 0, 0, 0], ["V", "1a", 0.0265, 0.9633, 0.5], ["V", "1a", 0.3223, 0.3583, 0.3408], ["V", "1a", 0.391, 0.3447, 0.8275], ["V", "1a", 0.6467, 0.657, 0.1588], ["V", "1a", 0.7209, 0.6298, 0.6685], ["O", "1a", 0.0063, 0.4257, 0.7408], ["O", "1a", 0.1342, 0.2334, 0.4044], ["O", "1a", 0.2675, 0.6532, 0.4074], ["O", "1a", 0.3703, 0.7664, 0.0755], ["O", "1a", 0.4376, 0.5542, 0.7379], ["O", "1a", 0.602, 0.4369, 0.2387], ["O", "1a", 0.6791, 0.249, 0.9039], ["O", "1a", 0.8047, 0.9125, 0.0748], ["O", "1a", 0.9239, 0.7715, 0.5748], ["F", "1a", 0.0437, 0.5648, 0.2374], ["F", "1a", 0.1066, 0.6684, 0.905], ["F", "1a", 0.2523, 0.1045, 0.9066], ["F", "1a", 0.3562, 0.9189, 0.5763], ["F", "1a", 0.4724, 0.996, 0.2381], ["F", "1a", 0.585, 0.9953, 0.7462], ["F", "1a", 0.7001, 0.0843, 0.3995], ["F", "1a", 0.7675, 0.3448, 0.5664], ["F", "1a", 0.9415, 0.3513, 0.0743]], "relaxed_in": "r²SCAN+U (U = 1 eV on V)", "starting_structure": "a calculated one from the Materials Project"}, "values": {"is_altermagnet": false, "largest_spin_moment_within_a_sphere_μB": 0.75}, "ground_state": {"method": "r²SCAN+U", "program": "dft", "energy_above_hull_meV_per_atom": 16, "magnetic_order": "antiferromagnetic"}, "notes_on_the_results": {"notes": ["In the calculated order, spins are parallel out to 3.57 Å, and opposed in all of the V2–V6 pairs at 3.74 Å and in none at 3.80 Å. That leaves out the V atoms with smaller moments. An element's sites are numbered as they come in the structure. The real crystal's pattern can be another.", "It isn't an altermagnet, since a translation takes one spin's atoms to the other's, which makes the two spins' bands the same at every k-point. None of the orders that were searched is one.", "The remaining notes are on the crystal's structure and ground state.", "Another structure of this formula, one built by analogy in space group P-1, is large and not calculated here, and lies about 11 meV per atom below the crystal by learned potentials' estimate. The estimate rests on a structure that a learned potential relaxed, and DFT didn't."]}}